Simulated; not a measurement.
{"formula": "Y2Ag3AuAl4", "space_group": "P-4m2", "property": "electric field gradients and quadrupole couplings", "method": {"name": "r²SCAN", "program": "dft", "known_error": "These runs use's own PAW data, which differ from the ground state's."}, "notes": ["The gradients are for atoms at rest. Vzz is the tensor's principal value of largest size. A coupling is the size of eQVzz/h, for the isotope's tabulated quadrupole moment Q (Stone, IAEA, INDC(NDS)-0833, 2021). A site's number counts its element's sites in the structure's order.", "Spin–orbit coupling is left out, which can move the gradients at and beside Au. In our tests it moved some heavy elements' by next to nothing, and Bi's in Bi₂Se₃ by over half."], "values": {"sites": {"Y": {"Vzz_1e21_V_per_m2": 2.88, "asymmetry": 0.15}, "Ag1": {"Vzz_1e21_V_per_m2": -2.61, "asymmetry": 0.0}, "Ag2": {"Vzz_1e21_V_per_m2": 2.37, "asymmetry": 0.06}, "Au": {"Vzz_1e21_V_per_m2": -9.26, "asymmetry": 0.0, "Vzz_axis": "along c", "isotope": "197Au", "quadrupole_coupling_size_MHz": 122, "highest_NQR_line_MHz": 61.2}, "Al1": {"Vzz_1e21_V_per_m2": -0.77, "asymmetry": 0.0, "isotope": "27Al", "quadrupole_coupling_size_MHz": 2.74, "highest_NQR_line_MHz": 0.822}, "Al2": {"Vzz_1e21_V_per_m2": -0.71, "asymmetry": 0.0, "isotope": "27Al", "quadrupole_coupling_size_MHz": 2.5, "highest_NQR_line_MHz": 0.751}, "Al3": {"Vzz_1e21_V_per_m2": -0.31, "asymmetry": 0.19, "isotope": "27Al", "quadrupole_coupling_size_MHz": 1.09, "highest_NQR_line_MHz": 0.325}}}, "structure": {"cell": {"a": 4.289, "c": 10.717}, "sites": [["Y", "2g", 0, 0.5, 0.2488], ["Ag", "1a", 0, 0, 0], ["Ag", "2g", 0, 0.5, 0.6363], ["Au", "1b", 0.5, 0.5, 0], ["Al", "1c", 0.5, 0.5, 0.5], ["Al", "1d", 0, 0, 0.5], ["Al", "2g", 0, 0.5, 0.8679]], "relaxed_in": "r²SCAN", "starting_structure": "a calculated one from the Alexandria database"}, "ground_state": {"method": "r²SCAN", "program": "dft", "energy_above_hull_meV_per_atom": 66, "magnetic_order": "none"}, "notes_on_the_results": {"notes": ["By Löwdin's projections in the DFT code, Au's d orbitals hold 9.59 electrons, and dxy + dx²−y² − (dxz + dyz)/2 − dz² is +0.01, with z along the axis of Vzz. These counts move charge from anions to cations, so they compare only between sites with like neighbours, and to about 0.03 electron. A positive imbalance makes Vzz more positive, but uneven p orbitals, which aren't counted, often outweigh it.", "The gradient at Au is less sure than the known error says. Those of linear gold(I) were 11 to 38% too small, and those of square-planar gold(III) up to 1.9 mm/s off, most of all where the measured one is near zero.", "At Y, Ag1, Ag2, Al1, Al2 and Al3, a coarser mesh of k-points may change the gradient by up to a quarter, or by 0.04 × 10²¹ V/m² where it is small."]}, "run_times": {"this_property": ["r²SCAN single point with electric field gradients (10 atoms, 1,960 k-points): 2.5 min on 4 vCPUs (Intel Xeon).", "r²SCAN single point with electric field gradients on a coarser k-mesh as a check (10 atoms, 968 k-points): 48 s on 4 vCPUs (Intel Xeon).", "r²SCAN single point (10 atoms, 432 k-points): 38 s on 4 vCPUs (Intel Xeon).", "Together these used 16 vCPU-minutes."]}}